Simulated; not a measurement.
{"formula": "Ni7GaB2", "space_group": "I4/mmm", "property": "plasma frequency and Fermi velocity", "method": {"name": "r²SCAN", "program": "The DFT code and BoltzTraP2 26.3.1", "known_error": "In our tests on 28 metals, its plasma frequencies missed the measured ones by 13% in the median and were mostly too high, most of all in the magnets Fe and FeSn, at 1.7 and 2.6 times the measured."}, "notes": ["BoltzTraP2 interpolated the bands from 525 irreducible k-points. The sums over the Fermi surface are at 300 K, without spin–orbit coupling. The plasma frequency is Drude's, unscreened. All electrons are taken to have one mean free path λ, which isn't calculated. Correlations that make electrons heavier are left out.", "These are the figures of the magnetic order that is given, and can change much with that order."], "caution": "The crystal's structure or ground state is in some doubt; see the notes after the results.", "structure": {"cell": {"a": 3.436, "c": 16.918}, "sites": [["Ni", "2a", 0, 0, 0], ["Ni", "4d", 0, 0.5, 0.25], ["Ni", "8g", 0, 0.5, 0.1093], ["Ga", "2b", 0, 0, 0.5], ["B", "4e", 0, 0, 0.1787]], "relaxed_in": "r²SCAN", "starting_structure": "a calculated one from the Alexandria database"}, "values": {"plasma_frequency_eV": 3.26, "rms_fermi_velocity_1e5_m_per_s": 2.68, "resistivity_times_mean_free_path_1e-16_ohm_m2": 13.7, "lowest_plasma_frequency_eV": 2.63, "highest_plasma_frequency_eV": 3.54, "resistivity_times_mean_free_path_along_best_axis_1e-16_ohm_m2": 11.9, "resistivity_times_mean_free_path_along_worst_axis_1e-16_ohm_m2": 19.4, "spin_polarisation_of_current_percent": -5}, "ground_state": {"method": "r²SCAN", "program": "dft", "energy_above_hull_meV_per_atom": 62, "magnetic_order": "ferromagnetic", "kind_of_order_is_decided_in_this_method": false}, "notes_on_the_results": {"notes": ["The plasma frequency is 3.54 eV in the ab plane and 2.63 along c, with a root mean square of 3.26.", "The resistivity times λ is 11.9 × 10⁻¹⁶ Ω m² in the ab plane and 19.4 along c, with a harmonic mean of 13.7.", "The mean plasma frequency is 2.24 eV for the majority spin and 2.37 eV for the minority spin, which add in squares. In these sums the two spins have 0.22 and 0.35 states per eV and atom, with root-mean-square velocities of 2.98 and 2.48 × 10⁵ m/s. With one relaxation time, the current's spin polarisation is 5%, in favour of the minority spin.", "The remaining notes are on the crystal's structure and ground state.", "The magnetic order is undecided, since the lowest states are too close to rank with confidence. DFT often gives a metal weak moments that the real one lacks, so this one's may not be real."]}, "run_times": {"this_property": ["r²SCAN single point with band energies, 5 runs (10 atoms, 800 k-points, spin-polarised): from 11 s (bands at 87 k-points) to 34 s (bands at 525 k-points) on 16 vCPUs (AMD EPYC), summing to 1.9 min.", "BoltzTraP2, band interpolation and Boltzmann transport, 3 runs (10 atoms): from 8 s (17 bands, 87 irreducible k-points) to 8 s (16 bands, 525 irreducible k-points) on 4 vCPUs (Intel Xeon), summing to 24 s.", "Together these used 31 vCPU-minutes."]}}